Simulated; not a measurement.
{"formula": "Na2CrF4", "space_group": "P2_1/c", "property": "orbital make-up of the electronic states", "method": {"name": "r²SCAN+U (U = 1 eV on Cr), with Löwdin's projections of the states", "program": "our DFT code", "known_error": "In our tests on eleven compounds of Cr to Ni, VASP's U, which acts on other orbitals than our DFT code's, gave the d states 1 to 9 points more of the valence edge, in one made the lowest empty state another band's, and moved the d states' centre up by up to 0.4 eV and the anion's p down by up to 0.6 in the five where those were compared, while another choice of orbitals often changes a share by 10 to 60% of itself."}, "notes": ["Our DFT code projects the states on free atoms' orbitals, made orthogonal by Löwdin's method, and our own script averages over energy, so counts and shares are approximate.", "A shell's centre is the mean energy of the middle 80% of its filled states, over all its element's atoms, and its marks are the means around their 10% and 90% points. Its count includes its share of the bonds, so a formally empty shell has one too.", "What a shell has below the lowest energy that is counted, as in the 2s bands of N, O and F, is left out, so its count can be short.", "Energies are from the valence-band top, and states are counted down to −12 eV. A shell may have gaps between its marks, so its centre is a mean and needn't be a level. Weight in a distant band can pull a mark far out, and the centre too.", "The U lowers the filled states of the shell that it acts on and raises the empty ones, so these figures depend on its size.", "The shares of the highest filled and the lowest empty state are means over any states that are degenerate with them. Those within 0.3 eV can differ, since a flatter band nearby can outweigh that state.", "The rest of the states lies in shells that aren't named, such as most elements' outer s, or in no orbital, as between the atoms. At the lowest empty state it is so large that the named shells are a poor description. Most metals' empty p shells aren't projected on, so their neighbours' counts and shares take in part of that weight.", "The remaining notes are on the crystal's structure and ground state.", "In our tests on five chlorides and bromides, the gap in r²SCAN with a U was up to 1.5 eV too narrow. We have tested no fluoride, whose gap may be several eV too narrow.", "r²SCAN+U can choose the wrong magnetic order, or give one to a crystal that really has none."], "caution": "The crystal's structure or ground state is in some doubt; see the notes after the results.", "structure": {"cell": {"a": 3.357, "b": 9.36, "c": 5.641, "beta": 92.77}, "sites": [["Na", "4e", 0.4874, 0.1822, 0.5783], ["Cr", "2a", 0, 0, 0], ["F", "4e", 0.0072, 0.6958, 0.6321], ["F", "4e", 0.4307, 0.0486, 0.2416]], "relaxed_in": "r²SCAN+U (U = 1 eV on Cr)", "starting_structure": "a measured one from the Crystallography Open Database"}, "values": {"filled_shells": {"Cr 3d": {"electrons_per_atom": 4.3, "centre_eV": -1.71, "lower_mark_eV": -6.4, "upper_mark_eV": -0.1}, "F 2p": {"electrons_per_atom": 5.7, "centre_eV": -5.9, "lower_mark_eV": -6.9, "upper_mark_eV": -5.1}}, "shares_within_0.3_eV_of_the_valence_band_top_percent": {"Cr 3d": 80, "F 2p": 12, "the rest": 7}, "shares_within_0.3_eV_of_the_conduction_band_bottom_percent": {"Cr 3d": 74, "F 2p": 13, "the rest": 13}, "shares_of_the_highest_filled_state_percent": {"Cr 3d": 82, "F 2p": 11, "the rest": 6}, "shares_of_the_lowest_empty_state_percent": {"Cr 3d": 11, "F 2p": 2, "the rest": 87}, "other_spins_edge_below_the_valence_band_top_eV": 4.86, "other_spins_edge_above_the_conduction_band_bottom_eV": 0.02, "top_and_bottom_have_opposite_spins": false}, "ground_state": {"method": "r²SCAN+U", "program": "our DFT code", "energy_above_hull_meV_per_atom": 68, "magnetic_order": "ferromagnetic", "kind_of_order_is_decided_in_this_method": false}, "notes_on_the_results": {"notes": ["The remaining notes are on the crystal's structure and ground state.", "The lowest calculated mixture of competing phases rests on the fitted energy of Cr, with which that metal's compounds are usually off by 0.1 eV for each of its atoms, and seldom by over 0.3. Alloys and other metal-rich compounds of Cr are left out in r²SCAN+U, and one of them might lower the mixture.", "The magnetic order is undecided, since the lowest states are too close to rank with confidence.", "The electrons with a U may settle in several states, and this is the lowest that a search found in this cell."]}, "run_times": {"this_property": ["Our DFT code, r²SCAN+U single point with density of states (14 atoms, 120 k-points, 1,020-point k-mesh for the density of states, spin-polarised): 32 s on 16 vCPUs (AMD EPYC)."]}}